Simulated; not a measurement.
{"formula": "Ca2Si5N8", "space_group": "Cc", "property": "phonon spectrum", "method": {"name": "harmonic phonons by finite displacements in r²SCAN", "program": "The DFT code for the forces and phonopy 4.13 for the interpolation, with our own scripts for the force constants and sums", "known_error": "In our tests of r²SCAN on insulators without moments, the highest optical frequency at Γ, without any longitudinal shift, was typically 1.3% from the measured one (91 crystals) and the entropy at 298 K 1.2% (62), with nine in ten within about 6 and 4%, but one soft polar mode was 30% too low."}, "notes": ["The force constants are from frozen waves at 6 distinct wavevectors, on a superlattice that is at least 11 Å across.", "The LO–TO splitting is from Born charges and ε∞ found by perturbation theory with r²SCAN.", "The optical frequencies at Γ are without the shift of the longitudinal modes.", "The sums over the modes are given whether or not the crystal survives to each temperature, and leave out anharmonicity and thermal expansion.", "An instability between the calculated wavevectors could be missed, as could a weak one to a uniform strain.", "The Debye temperature is that of a Debye spectrum with the same mean frequency, and can lie far from the usual one, which rests on the sound waves.", "The dispersion's lines are in the reciprocal axes of the conventional cell, and run from Γ up to the wave that doubles the primitive cell. A point with * is interpolated, which is least sure for the lowest branches, and can make a real mode imaginary. At ζ = 0 the longitudinal modes have their shift for that direction.", "Wavevectors q are in the reciprocal axes of the conventional cell.", "The remaining notes are on the crystal's structure and ground state.", "The gap in r²SCAN is typically 20 to 30% too narrow, by our tests."], "structure": {"cell": {"a": 14.338, "b": 5.599, "c": 9.679, "beta": 111.99}, "sites": [["Ca", "4a", 0, 0.2361, 0], ["Ca", "4a", 0.1093, 0.2464, 0.6957], ["Si", "4a", 0.0571, 0.1941, 0.3511], ["Si", "4a", 0.2538, 0.0034, 0.061], ["Si", "4a", 0.2552, 0.2904, 0.3159], ["Si", "4a", 0.3549, 0.4977, 0.124], ["Si", "4a", 0.3618, 0.208, 0.866], ["N", "4a", 0.1283, 0.0098, 0.4944], ["N", "4a", 0.1306, 0.3437, 0.271], ["N", "4a", 0.2949, 0.258, 0.1677], ["N", "4a", 0.295, 0.017, 0.4138], ["N", "4a", 0.3027, 0.2476, 0.6737], ["N", "4a", 0.3331, 0.4859, 0.9329], ["N", "4a", 0.4803, 0.4968, 0.7155], ["N", "4a", 0.4861, 0.1395, 0.9275]], "relaxed_in": "r²SCAN", "starting_structure": "a calculated one from the Materials Project"}, "values": {"has_imaginary_modes": false, "highest_frequency_cm-1": 1135, "optical_frequencies_at_gamma_cm-1": [100, 112, 113, 130, 154, 160, 176, 178, 188, 190, 200, 206, 214, 237, 242, 248, 256, 274, 275, 276, 287, 300, 309, 320, 326, 333, 345, 356, 370, 372, 387, 394, 395, 398, 414, 425, 434, 448, 448, 455, 457, 469, 479, 489, 506, 518, 530, 556, 578, 585, 597, 620, 659, 666, 673, 694, 700, 713, 718, 740, 754, 760, 777, 787, 801, 814, 836, 838, 841, 855, 892, 897, 908, 916, 926, 939, 942, 960, 967, 968, 989, 995, 1021, 1035, 1071, 1081, 1107], "highest_longitudinal_frequency_at_gamma_cm-1": 1135, "frequencies_at_zone_boundary_cm-1": {"q = (1, 0, 0)": [77, 96, 106, 112, 117, 141, 149, 157, 160, 176, 182, 183, 206, 209, 220, 231, 235, 240, 246, 251, 260, 264, 282, 282, 299, 309, 312, 334, 340, 343, 353, 357, 370, 375, 389, 396, 399, 415, 416, 428, 442, 444, 455, 461, 465, 476, 490, 493, 520, 551, 572, 577, 591, 602, 618, 651, 653, 697, 699, 706, 716, 726, 741, 749, 762, 777, 795, 803, 813, 837, 841, 846, 848, 893, 896, 896, 914, 928, 944, 956, 968, 980, 991, 998, 1021, 1023, 1039, 1095, 1115, 1129], "q = (1/2, 1/2, 0)": [83, 96, 107, 127, 136, 149, 159, 166, 173, 184, 187, 196, 205, 221, 226, 232, 235, 238, 260, 264, 280, 286, 297, 301, 306, 320, 325, 333, 338, 345, 348, 356, 357, 381, 386, 403, 406, 412, 422, 438, 442, 450, 459, 465, 472, 481, 488, 497, 518, 530, 539, 564, 584, 601, 613, 615, 642, 668, 689, 696, 724, 736, 751, 757, 776, 787, 795, 813, 834, 840, 842, 851, 870, 889, 912, 916, 927, 939, 947, 957, 961, 976, 980, 996, 1014, 1035, 1051, 1071, 1086, 1093], "q = (1/2, 1/2, 1/2)": [88, 90, 112, 132, 141, 146, 151, 154, 167, 182, 190, 200, 213, 216, 222, 226, 230, 245, 252, 265, 268, 274, 290, 298, 301, 306, 327, 331, 342, 347, 362, 375, 387, 392, 399, 402, 414, 416, 427, 432, 444, 445, 454, 463, 465, 472, 474, 495, 510, 533, 555, 566, 583, 592, 610, 622, 643, 660, 686, 696, 731, 737, 748, 755, 783, 784, 806, 808, 822, 826, 850, 852, 881, 891, 907, 918, 933, 939, 945, 957, 962, 970, 971, 1001, 1012, 1035, 1062, 1066, 1084, 1095], "q = (0, 0, 1/2)": [89, 89, 103, 103, 115, 115, 150, 150, 157, 157, 188, 188, 196, 196, 220, 220, 236, 236, 249, 249, 260, 260, 282, 282, 310, 310, 324, 324, 342, 342, 358, 358, 383, 383, 395, 395, 409, 409, 424, 424, 434, 434, 458, 458, 476, 476, 491, 491, 534, 534, 584, 584, 621, 621, 640, 640, 650, 650, 682, 682, 717, 717, 754, 754, 775, 775, 796, 796, 831, 831, 842, 842, 888, 888, 915, 915, 930, 930, 945, 945, 967, 967, 986, 986, 1006, 1006, 1077, 1077, 1097, 1097], "q = (1, 0, 1/2)": [104, 104, 119, 119, 128, 128, 161, 161, 165, 165, 183, 183, 201, 201, 221, 221, 235, 235, 251, 251, 265, 265, 287, 287, 305, 305, 312, 312, 342, 342, 370, 370, 376, 376, 390, 390, 397, 397, 419, 419, 433, 433, 441, 441, 472, 472, 494, 494, 551, 551, 583, 583, 608, 608, 630, 630, 663, 663, 701, 701, 719, 719, 748, 748, 775, 775, 796, 796, 829, 829, 845, 845, 867, 867, 897, 897, 926, 926, 951, 951, 969, 969, 993, 993, 1024, 1024, 1078, 1078, 1109, 1109]}, "dispersion_cm-1": {"(ζ, 0, 0)": {"ζ = 0": [0, 0, 0, 100, 113, 124, 130, 154, 160, 176, 178, 190, 191, 200, 214, 225, 237, 242, 248, 260, 274, 275, 276, 287, 300, 309, 320, 326, 333, 345, 356, 372, 373, 387, 395, 395, 398, 414, 426, 434, 448, 450, 457, 464, 469, 481, 504, 506, 519, 530, 556, 578, 585, 600, 620, 660, 666, 673, 694, 700, 717, 718, 740, 754, 761, 777, 787, 801, 814, 836, 840, 845, 855, 892, 897, 908, 926, 931, 942, 957, 965, 968, 976, 995, 1021, 1025, 1071, 1081, 1105, 1135], "ζ = 1/2*": [55, 64, 111, 117, 123, 124, 134, 147, 161, 170, 185, 188, 196, 205, 213, 220, 221, 235, 246, 254, 263, 272, 282, 290, 301, 314, 319, 331, 338, 344, 357, 361, 379, 385, 386, 393, 414, 417, 418, 426, 439, 442, 450, 455, 469, 486, 491, 501, 518, 554, 555, 582, 589, 596, 621, 657, 657, 687, 695, 705, 718, 721, 740, 752, 761, 778, 790, 802, 813, 836, 841, 846, 852, 892, 897, 903, 918, 930, 949, 956, 968, 970, 978, 997, 1024, 1026, 1051, 1092, 1110, 1132], "ζ = 1": [77, 96, 106, 112, 117, 141, 149, 157, 160, 176, 182, 183, 206, 209, 220, 231, 235, 240, 246, 251, 260, 264, 282, 282, 299, 309, 312, 334, 340, 343, 353, 357, 370, 375, 389, 396, 399, 415, 416, 428, 442, 444, 455, 461, 465, 476, 490, 493, 520, 551, 572, 577, 591, 602, 618, 651, 653, 697, 699, 706, 716, 726, 741, 749, 762, 777, 795, 803, 813, 837, 841, 846, 848, 893, 896, 896, 914, 928, 944, 956, 968, 980, 991, 998, 1021, 1023, 1039, 1095, 1115, 1129]}, "(0, ζ, 0)": {"ζ = 0": [0, 0, 0, 101, 112, 113, 135, 154, 160, 176, 179, 188, 191, 200, 206, 214, 239, 242, 254, 256, 274, 275, 280, 287, 300, 309, 320, 326, 333, 345, 359, 370, 373, 387, 394, 398, 407, 420, 425, 435, 448, 449, 455, 462, 474, 479, 489, 511, 518, 530, 557, 582, 585, 597, 620, 659, 666, 674, 694, 700, 713, 723, 740, 760, 766, 777, 789, 814, 825, 838, 841, 844, 870, 897, 908, 916, 926, 929, 939, 960, 967, 968, 988, 989, 1020, 1025, 1035, 1072, 1091, 1107], "ζ = 1/2*": [83, 100, 118, 126, 140, 148, 155, 163, 178, 182, 193, 200, 202, 216, 227, 230, 231, 238, 252, 266, 269, 284, 287, 304, 314, 319, 325, 332, 332, 348, 354, 366, 373, 381, 390, 400, 402, 413, 418, 433, 444, 454, 459, 465, 467, 473, 489, 502, 513, 528, 540, 568, 583, 598, 616, 620, 642, 668, 688, 692, 723, 736, 752, 758, 781, 783, 794, 813, 834, 840, 843, 851, 871, 891, 914, 914, 926, 937, 946, 956, 961, 975, 986, 999, 1008, 1033, 1052, 1074, 1081, 1096], "ζ = 1": [77, 96, 106, 112, 117, 141, 149, 157, 160, 176, 182, 183, 206, 209, 220, 231, 235, 240, 246, 251, 260, 264, 282, 282, 299, 309, 312, 334, 340, 343, 353, 357, 370, 375, 389, 396, 399, 415, 416, 428, 442, 444, 455, 461, 465, 476, 490, 493, 520, 551, 572, 577, 591, 602, 618, 651, 653, 697, 699, 706, 716, 726, 741, 749, 762, 777, 795, 803, 813, 837, 841, 846, 848, 893, 896, 896, 914, 928, 944, 956, 968, 980, 991, 998, 1021, 1023, 1039, 1095, 1115, 1129]}, "(0, 0, ζ)": {"ζ = 0": [0, 0, 0, 100, 113, 130, 136, 156, 161, 176, 178, 189, 190, 206, 211, 219, 237, 244, 248, 258, 274, 275, 276, 287, 300, 309, 326, 331, 333, 345, 356, 372, 373, 390, 395, 397, 403, 414, 425, 434, 448, 451, 455, 457, 469, 485, 489, 506, 527, 530, 556, 578, 585, 597, 620, 659, 666, 673, 694, 706, 713, 718, 744, 754, 761, 787, 791, 801, 814, 836, 840, 855, 886, 892, 908, 916, 926, 934, 942, 948, 961, 968, 968, 995, 1011, 1021, 1071, 1079, 1081, 1107], "ζ = 1/4*": [54, 54, 82, 97, 122, 137, 137, 147, 158, 162, 177, 179, 201, 207, 214, 225, 235, 241, 247, 251, 259, 278, 279, 296, 305, 312, 314, 325, 335, 342, 362, 363, 379, 389, 393, 397, 407, 408, 423, 426, 442, 445, 455, 459, 473, 475, 490, 501, 528, 544, 562, 589, 591, 605, 629, 653, 660, 674, 677, 697, 716, 718, 750, 754, 763, 785, 793, 799, 819, 836, 841, 849, 887, 890, 911, 916, 928, 933, 943, 947, 965, 968, 971, 997, 1009, 1010, 1075, 1078, 1086, 1105], "ζ = 1/2": [89, 89, 103, 103, 115, 115, 150, 150, 157, 157, 188, 188, 196, 196, 220, 220, 236, 236, 249, 249, 260, 260, 282, 282, 310, 310, 324, 324, 342, 342, 358, 358, 383, 383, 395, 395, 409, 409, 424, 424, 434, 434, 458, 458, 476, 476, 491, 491, 534, 534, 584, 584, 621, 621, 640, 640, 650, 650, 682, 682, 717, 717, 754, 754, 775, 775, 796, 796, 831, 831, 842, 842, 888, 888, 915, 915, 930, 930, 945, 945, 967, 967, 986, 986, 1006, 1006, 1077, 1077, 1097, 1097]}}, "density_of_states": {"bin_width_cm-1": 100, "percent_of_modes": [2, 11, 13, 13, 13, 6, 7, 8, 8, 11, 6, 1]}, "mean_frequency_cm-1": 541, "mean_frequency_by_element_cm-1": {"Ca": 200, "Si": 536, "N": 629}, "debye_temperature_of_the_mean_frequency_K": 1038, "widest_gap_cm-1": 7, "branch_groups": [{"branches": 60, "range_cm-1": [0, 706], "kinetic_energy_percent": {"N": 43, "Si": 37, "Ca": 20}}, {"branches": 30, "range_cm-1": [713, 1135], "kinetic_energy_percent": {"N": 74, "Si": 26}}], "zero_point_energy_meV_per_atom": 100.7, "vibrational_free_energy_meV_per_atom": {"50 K": 101, "100 K": 100, "200 K": 95, "298 K": 85, "600 K": 25, "1000 K": -105}, "vibrational_entropy_J_per_K_mol_atoms": {"50 K": 0.4, "100 K": 2.3, "200 K": 7.3, "298 K": 12.4, "600 K": 25.2, "1000 K": 36.7}, "isochoric_heat_capacity_J_per_K_mol_atoms": {"50 K": 1.2, "100 K": 4.5, "200 K": 10.5, "298 K": 14.9, "600 K": 21.2, "1000 K": 23.4}, "isochoric_specific_heat_at_298_K_J_per_g_K": 0.671, "mean_on_site_force_constant_N_per_m": {"Ca": 117, "Si": 577, "N": 399}, "rms_displacement_along_one_axis_at_298_K_Å": {"Ca": 0.089, "Si": 0.055, "N": 0.072}, "rms_displacement_along_one_axis_at_0_K_Å": {"Ca": 0.05, "Si": 0.039, "N": 0.052}, "rms_displacement_by_axis_at_298_K_Å": {"Ca": {"a": 0.082, "b": 0.077, "c": 0.099}, "Si": {"a": 0.056, "b": 0.055, "c": 0.054}, "N": {"a": 0.071, "b": 0.071, "c": 0.072}}}, "ground_state": {"method": "r²SCAN", "program": "dft", "energy_above_hull_meV_per_atom": 0, "magnetic_order": "none"}, "notes_on_the_results": {"notes": ["The zone's boundary is listed only where a wave doubles the cell. The softest mode there has 46% of its kinetic energy on Si and 46% on N, and moves the atoms mostly along b. N moves furthest."]}, "run_times": {"this_property": ["r²SCAN single point (30 atoms, 32 k-points): 36 s on 4 vCPUs (AMD EPYC).", "r²SCAN single point, 405 runs: from 6 s (30 atoms, 32 k-points) to 42 s (60 atoms, 16 k-points) on 16 vCPUs, summing to 2.0 h.", "r²SCAN DFPT permittivity and Born charges with their ground state (30 atoms, 30 k-points, further k-points of its own for the field's response): 28 s on 16 vCPUs (AMD EPYC).", "phonopy, phonon spectrum and thermal properties from given force constants (30 atoms): 16 s on 4 vCPUs (AMD EPYC).", "phonopy, phonon density of states from given force constants (30 atoms): 7 s on 4 vCPUs (AMD EPYC).", "phonopy, phonon dispersion from given force constants (30 atoms): 2 s on 4 vCPUs (AMD EPYC).", "Together these used 32 vCPU-hours."]}}